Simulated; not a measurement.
{"formula": "Rh2CrSn", "space_group": "I4/mmm", "property": "surface energy and work function", "of": {"face": "(1 1 2)", "termination": "Rh2CrSn, with Rh2CrSn at 2.26 Å beneath it as cut"}, "method": {"name": "r²SCAN on a slab", "program": "dft", "known_error": "In our r²SCAN tests on four faces of Fe and Ni, work functions were 0.25 to 1.0 eV too low, and Fe's mean surface energy matched measurement; other magnets' are untested."}, "notes": ["The slab was started in the crystal's magnetic order, and no other was tried at the face.", "The surface stress is rough: in our test on one face of a metal, it went from 0.8 to 1.9 N/m with the mesh and the thickness.", "The moments are sizes, for each element's outermost atoms, however deep those lie. Each is within a sphere whose radius is about 0.4 of its atom's shortest bond, so a change in that bond at the face changes the value by that alone.", "The cut breaks 14.9 Rh–Cr (2.73 Å), 14.9 Rh–Sn (2.73 Å), 7.5 Cr–Sn (2.90 Å) and 7.5 Rh–Rh (2.90 Å) bonds per nm², for the two new faces together.", "The slab is bare and stoichiometric. A learned potential (PET-OMat) chose its cut and starting positions, from which r²SCAN relaxed it. A reconstruction may have been missed, and no other thickness was tried.", "The values leave out spin–orbit coupling.", "The remaining notes are on the crystal's structure and ground state.", "r²SCAN can give a metal moments that are too large, or that the real one lacks, and can choose the wrong order."], "structure": {"cell": {"a": 4.108, "c": 7.175}, "sites": [["Rh", "4d", 0, 0.5, 0.25], ["Cr", "2a", 0, 0, 0], ["Sn", "2b", 0, 0, 0.5]], "relaxed_in": "r²SCAN", "starting_structure": "a calculated one from the Materials Project", "slab": {"atoms": 40, "thickness_A": 11.3, "surface_cell": {"a": 5.81, "b": 9.23, "gamma": 90.0}}}, "values": {"surface_energy_J_per_m2": 1.6, "work_function_eV": 4.49, "tensile_surface_stress_averaged_over_directions_N_per_m": 2.3, "outer_atoms_move_out_from_slab_middle_A": {"Rh": -0.15, "Sn": 0.16, "Cr": -0.03}, "moment_within_spheres_of_topmost_atoms_μB": {"Cr": 3.39}, "their_moment_within_spheres_in_the_crystal_μB": {"Cr": 3.11}}, "ground_state": {"method": "r²SCAN", "program": "dft", "energy_above_hull_meV_per_atom": 0, "magnetic_order": "antiferromagnetic"}, "run_times": {"this_property": ["The learned potential PET-OMat, first guess at the structure, which DFT may not use (8 atoms): 9 s on 4 vCPUs (AMD EPYC).", "The learned potential PET-OMat, screening and relaxations of candidate slabs, 3 runs (at most 96 atoms): from 31 s (1 face) to 81 s (13 faces) on 16 vCPUs, summing to 2.5 min.", "r²SCAN relaxation in a fixed cell, 5 runs (spin-polarised, cell with vacuum, 5 steps): from 29 s (16 atoms, 81 k-points) to 2.4 min (24 atoms, 45 k-points) on 16 vCPUs (AMD EPYC), summing to 8.3 min.", "r²SCAN single point, 9 runs (spin-polarised): from 18 s (8 atoms, 1,960 k-points) to 2.2 min (24 atoms, 98 k-points, cell with vacuum) on 16 vCPUs (AMD EPYC), summing to 11 min.", "Together these used 5.8 vCPU-hours.", "These runs were for 5 cuts of its faces together."]}}